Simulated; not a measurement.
{"formula": "TaNb14Ir", "space_group": "Cmmm", "property": "relaxed structure and formation energy", "method": {"name": "r²SCAN", "program": "dft", "known_error": "On alloys and other crystals with few anions or none in our tests, it missed measured formation enthalpies by 0.05 eV per atom and volumes by 1.5% on average. Its competing phases and elements may have used any of our builds. Put on one zero, their energies agreed within 0.13 meV per atom in nine of ten, but about one magnetic run in fifty ended in another state."}, "notes": ["A learned potential took the relaxation's first steps, and DFT finished it. No distortion of lower symmetry was looked for, except any that an order of spins or orbitals brings, so the crystal may be unstable against one.", "The values with spin–orbit coupling rest on a further run, with no atom moved. All the others leave it out.", "The hull is built from a list of measured and predicted phases of these elements, in the same method. Most of those were relaxed by a learned potential and then loosely by DFT, which in a few left the potential's cell as it was.", "In our tests the cohesive energies of 22 transition metals missed by 0.4 eV per atom on average, and a compound carries its elements' errors in proportion.", "The states at the Fermi level are averaged over about 0.1 eV.", "A label such as Nb1 counts that element's sites, in the structure's order.", "The formation energy is relative to bcc Ta, bcc Nb and fcc Ir.", "Our list of phases has no other structure of this formula, so none was compared."], "values": {"formation_energy_eV_per_atom": -0.114, "energy_above_hull_meV_per_atom": 15, "cohesive_energy_eV_per_atom": 6.68, "band_gap_eV": 0.0, "states_at_fermi_level_per_eV_per_atom": 1.13, "unenhanced_sommerfeld_coefficient_mJ_per_K2_per_mol_of_atoms": 2.67, "density_g_per_cm3": 9.83, "volume_Å3_per_atom": 17.67, "magnetic_order": "none", "formation_energy_with_spin_orbit_eV_per_atom": -0.116, "band_gap_with_spin_orbit_eV": 0.0, "states_at_fermi_level_with_spin_orbit_per_eV_per_atom": 1.14, "dimensions_of_bonding": 3, "is_polar": false, "nearest_neighbours_Å": {"Nb–Ir": 2.8, "Ta–Nb": 2.81, "Nb–Nb": 2.82}, "neighbours": {"Ta": "12 Nb (4 at 2.81, 4 at 2.85 and 4 at 3.26 Å) and 2 Ir at 3.28 Å", "Nb1, Nb2 and Nb4": "14 Nb (8 at 2.85 to 2.87 and 6 at 3.28 to 3.31 Å)", "Nb3": "10 Nb (4 at 2.82, 4 at 3.26 and 2 at 3.28 Å), 2 Ta at 2.85 Å and 2 Ir at 2.85 Å", "Nb5": "12 Nb (8 at 2.82 to 2.85 and 4 at 3.28 to 3.31 Å), 1 Ta at 3.26 Å and 1 Ir at 3.28 Å", "Nb6": "1 Ir at 2.80 Å, 1 Ta at 2.81 Å and 12 Nb (6 at 2.85 to 2.87 and 6 at 3.26 to 3.31 Å)", "Ir": "12 Nb (4 at 2.80, 4 at 2.85 and 4 at 3.28 Å) and 2 Ta at 3.28 Å"}, "lowest_mixture_of_other_formulas": [{"formula": "Nb15Ir", "space_group": "Pm-3m", "share_of_atoms": 0.667, "formation_energy_eV_per_atom": -0.126, "structure_is_from": "our own calculations"}, {"formula": "Nb", "share_of_atoms": 0.25}, {"formula": "Ta3Ir", "space_group": "Pm-3n", "share_of_atoms": 0.083, "formation_energy_eV_per_atom": -0.542, "structure_is_by_analogy": true}], "energy_above_that_mixture_meV_per_atom": 15}, "structure": {"cell": {"a": 6.552, "b": 9.321, "c": 9.258}, "sites": [["Ta", "2a", 0, 0, 0], ["Nb", "2c", 0.5, 0, 0.5], ["Nb", "2d", 0, 0, 0.5], ["Nb", "4e", 0.25, 0.25, 0], ["Nb", "4f", 0.25, 0.25, 0.5], ["Nb", "8n", 0, 0.2489, 0.2477], ["Nb", "8o", 0.2513, 0, 0.2456], ["Ir", "2b", 0.5, 0, 0]], "relaxed_in": "r²SCAN", "before_relaxation": {"source": "a calculated one from the Alexandria database", "space_group": "Cmmm", "cell": {"a": 6.588, "b": 9.392, "c": 9.258}, "sites": [["Ta", "2a", 0, 0, 0], ["Nb", "2c", 0.5, 0, 0.5], ["Nb", "2d", 0, 0, 0.5], ["Nb", "4e", 0.25, 0.25, 0], ["Nb", "4f", 0.25, 0.25, 0.5], ["Nb", "8n", 0, 0.2488, 0.2473], ["Nb", "8o", 0.2512, 0, 0.2463], ["Ir", "2b", 0.5, 0, 0]]}}, "notes_on_the_results": {"notes": ["The relaxed crystal is itself among the listed phases, one from Alexandria.", "No lower state came from starting with parallel or opposed spins."]}, "run_times": {"relaxation_and_ground_state": ["The learned potential PET-MAD, first guess at the structure, which DFT may not use (16 atoms): 13 s on 4 vCPUs (AMD EPYC).", "r²SCAN single point, 2 runs (16 atoms): 16 s (108 k-points, light settings) and 21 s (32 k-points, spin-polarised) on 4 vCPUs (AMD EPYC).", "r²SCAN single point, 12 runs (16 atoms): from 7 s (108 k-points, spin-polarised, light settings) to 27 s (800 k-points) on 16 vCPUs (AMD EPYC), summing to 2.5 min.", "r²SCAN relaxation, 2 runs (16 atoms): 13 s (144 k-points, 6 steps) and 46 s (800 k-points, 5 steps) on 16 vCPUs (AMD EPYC).", "r²SCAN single point with band energies (16 atoms, 144 k-points, bands at 140 k-points): 11 s on 16 vCPUs (AMD EPYC).", "r²SCAN single point with density of states (16 atoms, 108 k-points, 864-point k-mesh for the density of states): 21 s on 16 vCPUs (AMD EPYC).", "r²SCAN+SOC single point with density of states (16 atoms, 108 k-points, 864-point k-mesh for the density of states): 66 s on 16 vCPUs (AMD EPYC).", "Together these used 85 vCPU-minutes."]}}